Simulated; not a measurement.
{"formula": "CaAg5F8", "space_group": "I-4", "property": "orbital make-up of the electronic states", "method": {"name": "r²SCAN, with Löwdin's projections of the states", "program": "our DFT code", "known_error": "In our tests on 61 crystals, our DFT code and VASP agreed within 0.05 eV on a centre and 1 point on a share nine times in ten, but another choice of orbitals often changes a share by 10 to 60% of itself, and typically moves a centre by 0.1 eV, or by 0.3 for an early metal's d and 0.7 for a metal's p."}, "notes": ["Our DFT code projects the states on free atoms' orbitals, made orthogonal by Löwdin's method, and our own script averages over energy, so counts and shares are approximate.", "A shell's centre is the mean energy of the middle 80% of its filled states, over all its element's atoms, and its marks are the means around their 10% and 90% points. Its count includes its share of the bonds, so a formally empty shell has one too.", "What a shell has below the lowest energy that is counted, as in the 2s bands of N, O and F, is left out, so its count can be short.", "Energies are from the valence-band top, and states are counted down to −12 eV. A shell may have gaps between its marks, so its centre is a mean and needn't be a level. Weight in a distant band can pull a mark far out, and the centre too.", "The shares of the highest filled and the lowest empty state are means over any states that are degenerate with them. Those within 0.3 eV can differ, since a flatter band nearby can outweigh that state.", "The rest of the states lies in shells that aren't named, such as most elements' outer s, or in no orbital, as between the atoms. Most metals' empty p shells aren't projected on, so their neighbours' counts and shares take in part of that weight.", "The empty d shell of Ca is projected on for the shares, and not for the counts.", "The d shell of Ca is wide enough to take in part of the neighbours' states, so its weight in the filled states can be too high.", "The remaining notes are on the crystal's structure and ground state.", "r²SCAN can choose the wrong magnetic order, or give one to a crystal that really has none."], "caution": "The crystal's structure or ground state is in some doubt; see the notes after the results.", "values": {"filled_shells": {"Ag 4d": {"electrons_per_atom": 9.8, "centre_eV": -1.3, "lower_mark_eV": -3.8, "upper_mark_eV": -0.3}, "F 2p": {"electrons_per_atom": 5.7, "centre_eV": -3.46, "lower_mark_eV": -4.9, "upper_mark_eV": -1.0}}, "shares_within_0.3_eV_of_the_valence_band_top_percent": {"Ag 4d": 74, "F 2p": 25, "the rest": 1}, "shares_within_0.3_eV_of_the_conduction_band_bottom_percent": {"Ag 4d": 60, "F 2p": 37, "the rest": 2}, "shares_of_the_highest_filled_state_percent": {"Ag 4d": 68, "F 2p": 31, "the rest": 1}, "shares_of_the_lowest_empty_state_percent": {"Ag 4d": 62, "F 2p": 35, "Ca 3d": 1, "the rest": 2}, "other_spins_edge_below_the_valence_band_top_eV": 0.07, "other_spins_edge_above_the_conduction_band_bottom_eV": 1.17, "top_and_bottom_have_opposite_spins": true}, "structure": {"cell": {"a": 6.947, "c": 7.835}, "sites": [["Ag", "2a", 0, 0, 0], ["Ag", "8g", 0.0818, 0.2582, 0.6423], ["Ca", "2c", 0, 0.5, 0.25], ["F", "8g", 0.0436, 0.3045, 0.9871], ["F", "8g", 0.0668, 0.1935, 0.3204]], "relaxed_in": "r²SCAN", "starting_structure": "a calculated one from the Alexandria database"}, "ground_state": {"method": "r²SCAN", "program": "our DFT code", "energy_above_hull_meV_per_atom": 20, "magnetic_order": "ferromagnetic", "kind_of_order_is_decided_in_this_method": false}, "notes_on_the_results": {"notes": ["The remaining notes are on the crystal's structure and ground state.", "The magnetic order is undecided, since the lowest states are too close to rank with confidence.", "Without a U, the gap in r²SCAN of a compound with moments on an open d shell can be several times too narrow."]}, "run_times": {"this_property": ["Our DFT code, r²SCAN single point with density of states, 2 runs (14 atoms, 6×6×6 k-mesh, 11×11×11 k-mesh for the density of states, spin-polarised): 53 to 83 s each on 16 vCPUs (AMD EPYC).", "Of these, the runs added for the analysis of the shells (methods run: r²SCAN) used 14 vCPU-minutes.", "Of these, the runs added for the analysis of the band edges (methods run: r²SCAN) used 22 vCPU-minutes.", "A calculation may also rest on runs that weren't added for it."]}}